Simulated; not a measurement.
{"formula": "K2NpHfO6", "space_group": "Fm-3m", "property": "relaxed structure and formation energy", "method": {"name": "r²SCAN", "program": "dft", "known_error": "On compounds of Pa to Cm in our tests, with or without rVV10, it missed over 50 measured formation enthalpies by 0.07 to 0.08 eV per atom and 147 volumes by 2.2% on average."}, "notes": ["A learned potential took the relaxation's first steps, and DFT finished it. No distortion of lower symmetry was looked for, except any that an order of spins or orbitals brings, so the crystal may be unstable against one.", "The values with spin–orbit coupling rest on a further run, with no atom moved and the spins started along c. All the others leave it out. With Pa to Cm we haven't tested the coupling's effect on the formation energy against measurement, and it can differ much between functionals and between programs.", "The hull is built from a list of measured and predicted phases of these elements, in the same method. Most of those were relaxed by a learned potential and then loosely by DFT, which in a few left the potential's cell as it was.", "In our tests the cohesive energies of 22 transition metals missed by 0.4 eV per atom on average, and a compound carries its elements' errors in proportion.", "In our tests the cohesive energies of Th to Cm missed by up to 1 eV per atom.", "The formation energy is relative to bcc K, α-Np, hcp Hf and O₂ molecules.", "Our list of phases has no other structure of this formula, so none was compared.", "A partly filled 5f shell has several states in r²SCAN, and a calculation can end in one that is up to 0.1 eV per atom above the lowest, with another gap and another ranking of the magnetic orders.", "The moments on neptunium are the spins alone, without the orbital moment, which opposes the spin and is usually as large or larger. The real moments on neptunium, and their order, may be quite different, or they may vanish.", "Neptunium has no stable isotope, so this crystal is radioactive.", "Its gap is called direct or indirect in the zone of the magnetic cell, which is twice as large as the crystal's primitive cell and folds its bands. r²SCAN puts the filled 5f levels of neptunium too high and the empty ones too low, so the real gap may be much wider than r²SCAN's, as it was by 1.5 to 2 eV in our tests of three dioxides.", "With spin–orbit coupling a gap in r²SCAN is usually too narrow, so it needn't be nearer the real one than the gap without.", "r²SCAN can choose the wrong magnetic order, or give one to a crystal that really has none."], "values": {"formation_energy_eV_per_atom": -3.042, "energy_above_hull_meV_per_atom": 4, "cohesive_energy_eV_per_atom": 5.99, "band_gap_eV": 2.13, "gap_is_direct": true, "least_direct_gap_eV": 2.13, "density_g_per_cm3": 6.83, "volume_Å3_per_atom": 14.34, "magnetic_order": "antiferromagnetic", "kind_of_order_is_decided_in_this_method": true, "net_moment_μB_per_formula_unit": 0.0, "formation_energy_with_spin_orbit_eV_per_atom": -3.069, "band_gap_with_spin_orbit_eV": 1.88, "dimensions_of_bonding": 3, "is_polar": false, "nearest_neighbours_Å": {"Np–O": 2.07, "Hf–O": 2.08, "K–O": 2.94}, "neighbours": {"K": "12 O at 2.94 Å [KO₁₂ cuboctahedron]", "Np": "6 O at 2.07 Å [NpO₆ octahedron]", "Hf": "6 O at 2.08 Å [HfO₆ octahedron]", "O": "1 Np at 2.07 Å, 1 Hf at 2.08 Å and 4 K at 2.94 Å"}, "shortest_distances_of_other_pairs_Å": {"K–Np": 3.6, "K–Hf": 3.6}, "lowest_mixture_of_other_formulas": [{"formula": "K2NpO4", "space_group": "I4/mmm", "share_of_atoms": 0.7, "formation_energy_eV_per_atom": -2.722, "structure_is_from": "the Materials Project"}, {"formula": "HfO2", "space_group": "P2_1/c", "share_of_atoms": 0.3, "formation_energy_eV_per_atom": -3.802, "structure_is_from": "the Materials Project"}], "energy_above_that_mixture_meV_per_atom": 4}, "structure": {"cell": {"a": 8.309}, "sites": [["K", "8c", 0.25, 0.25, 0.25], ["Np", "4a", 0, 0, 0], ["Hf", "4b", 0.5, 0.5, 0.5], ["O", "24e", 0.2491, 0, 0]], "relaxed_in": "r²SCAN", "before_relaxation": {"source": "a calculated one from the Alexandria database", "space_group": "Fm-3m", "cell": {"a": 8.373}, "sites": [["K", "8c", 0.25, 0.25, 0.25], ["Np", "4a", 0, 0, 0], ["Hf", "4b", 0.5, 0.5, 0.5], ["O", "24e", 0.2494, 0, 0]]}}, "notes_on_the_results": {"notes": ["Through its 6 O, Np shares corners with 6 Hf. Through its 6 O, Hf shares corners with 6 Np. That count leaves out K."]}, "run_times": {"relaxation_and_ground_state": ["The learned potential PET-OMat, first guess at the structure, which DFT may not use (10 atoms): 8 s on 4 vCPUs (AMD EPYC).", "r²SCAN single point, 8 runs: from 4 s (10 atoms, 4×4×4 k-mesh, light settings) to 28 s (10 atoms, 8×8×8 k-mesh, spin-polarised) on 4 vCPUs (Intel Xeon), summing to 2.6 min.", "r²SCAN single point, 3 runs (20 atoms, spin-polarised): from 9 s (32 k-points, light settings) to 34 s (256 k-points) on 16 vCPUs, summing to 59 s.", "r²SCAN relaxation (10 atoms, 4×4×4 k-mesh, spin-polarised, 4 steps): 34 s on 4 vCPUs (Intel Xeon).", "r²SCAN single point with band energies, 2 runs (20 atoms, 256 k-points, spin-polarised): 18 s (bands at 28 k-points) and 24 s (bands at 40 k-points) on 16 vCPUs (AMD EPYC).", "r²SCAN single point with band energies (20 atoms, 25 k-points, bands at 10 k-points, spin-polarised): 31 s on 4 vCPUs (Intel Xeon).", "r²SCAN+SOC single point with band energies, 2 runs (20 atoms, 25 k-points): 59 s (bands at 10 k-points) and 2.3 min (with a search for the band edges over many further k-points) on 16 vCPUs (AMD EPYC).", "Together these used 95 vCPU-minutes."]}}